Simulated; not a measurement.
{"formula": "GaTe", "space_group": "C2/m", "property": "Bader charges", "method": {"name": "r²SCAN+rVV10, with Bader's analysis of the density", "program": "our DFT code", "known_error": "In our tests on over 100 crystals, our DFT code's and VASP's mean charges of an element differed by 0.01 e in the median, and by about 0.3 e at most, in perchlorates, where our DFT code's match a calculation with all the electrons."}, "notes": ["A Bader charge is not an oxidation state: in a salt it's usually smaller, and in an alloy it also counts how the atoms share the space.", "Our own script averages the atoms' charges, and gives any maximum of the density on a bond between two like atoms of a non-metal or metalloid to those atoms.", "The values leave out spin–orbit coupling.", "The remaining notes are on the crystal's structure and ground state.", "A crystal with this formula and space group has been made, but this one began from another, predicted structure, and needn't have the same arrangement of atoms.", "Without spin–orbit coupling, a narrow gap in r²SCAN+rVV10 of a compound of Sb, Te, Hg or Tl can be too wide as well as too narrow."], "values": {"mean_charges_e": {"Ga": 0.52, "Te": -0.52}, "mean_basin_volumes_Å3": {"Ga": 20.3, "Te": 44.6}}, "structure": {"cell": {"a": 10.175, "b": 4.069, "c": 6.975, "beta": 114.9}, "sites": [["Ga", "4i", 0.129, 0, 0.047], ["Te", "4i", 0.2108, 0, 0.7238]], "relaxed_in": "r²SCAN+rVV10", "starting_structure": "a calculated one from the Alexandria database"}, "ground_state": {"method": "r²SCAN+rVV10", "program": "our DFT code", "energy_above_hull_meV_per_atom": 89, "magnetic_order": "none"}, "notes_on_the_results": {"notes": ["The remaining notes are on the crystal's structure and ground state.", "The crystal lies 89 meV per atom above another structure of this formula, a measured one (COD 2107252) in space group C2/m too but with its atoms arranged differently."]}, "run_times": {"this_property": ["Our DFT code, r²SCAN+rVV10 single point with Bader charges (4 atoms, 288 k-points): 17 s on 4 vCPUs (AMD EPYC)."]}}